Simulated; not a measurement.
{"material": "amorphous SiO₂/largely crystalline HfO₂ with an oxide layer of 75% Mg and 25% B", "family": "dipole layers between amorphous silica and largely crystalline hafnia", "design": {"dopant": "Mg", "codopant": "B", "share": 25}, "added_cations_1e14_per_cm2": {"B": 1.81, "Mg": 5.44}, "method": "Learned potentials made this structure. NEP89 quenched the two films, and PET-MAD relaxed them, and then, with every mass set to 25 u, melted the middle of the stack at 5000 K, held it at 3200 K for 4.5 ps, cooled it to 1400 K in 9 ps and then to 100 K, and relaxed it. r²SCAN at 500 eV (PAW, Γ point, dipole correction) then relaxed it for up to 12 steps, towards 0.12 eV/Å. Atoms tagged 0 stayed where the potentials put them, and those tagged 2 moved as one body. The undoped stacks' and crystalline oxides' values were calculated beforehand in the DFT code, with the same PAW files. A threshold shift is the vacuum step of a blank, which is the same stack with a layer of HfO₂, less this stack's.", "check_against_measurements": "This method missed its check: for six elements, differences between mean shifts were 0.32 V off, where 0.25 was allowed and predicting no change gives 0.44. That supports a large change's direction, and not its size. The other quantities are unchecked.", "limits": "There is no silicon channel, gate metal or fixed charge, and the layer was put at the interface by hand. The potentials have no explicit long-range electrostatics. PET-MAD's energies favour large dipoles more than r²SCAN's do, so it probably exaggerates differences between layers. The slab's free faces can set its gap. The melt's height is fixed by an assumed volume for each oxide, which the added thickness mostly repeats.", "note": "This is one small glass. Its step scatters from glass to glass by 0.6 to 1.2 V, depending on the layer, so only the mean of many is a prediction. A state's shares are as the DFT code divides it among the atoms, and another division would give other shares.", "zero_of_the_shifts": "The blank only adds HfO₂ to HfO₂, which should shift nothing, yet its vacuum step lies 0.26 ± 0.05 V from that of the stack with no layer, for an unknown cause. So the zero of these shifts is unsure by about that much, and those from the blank were mostly more negative than the measured ones. This layer's mean shift is negative from the blank and positive from the stack with no layer, so the calculation doesn't show which way it moves a threshold.", "threshold_shift_of_all_cells_V": {"mean": -0.248, "standard_error": 0.075, "cells": 127, "mean_from_the_stack_with_no_layer": 0.017}, "r2SCAN": {"vacuum_step_hafnia_less_silica_eV": -1.645, "slab_gap_eV": 3.705, "highest_filled_state_shares": {"O": 0.94, "Si": 0.03, "Hf": 0.0, "Mg": 0.02, "B": 0.0}, "lowest_empty_state_shares": {"O": 0.39, "Si": 0.0, "Hf": 0.61, "Mg": 0.0, "B": 0.0}, "threshold_shift_V": 0.293, "largest_force_left_eV_per_angstrom": 0.852, "dopants": {"B": {"effective_coordination_number": 2.93, "oxygen_bond_angstrom": 1.368, "share_of_its_oxygens_on_Si": 0.17, "share_of_its_oxygens_on_Hf": 0.67}, "Mg": {"effective_coordination_number": 4.65, "oxygen_bond_angstrom": 2.059, "share_of_its_oxygens_on_Si": 0.21, "share_of_its_oxygens_on_Hf": 0.75}}, "Si_O_Si_bridges": 46, "oxygens_on_one_Si": 5, "O_O_bonds": 0}, "structure_from_the_learned_potentials": {"cell_angstrom": [10.5, 10.5, 28.0], "elements": "O O O O Si O O Si O Si O Si O O O O O Si Si O O Si Si Si O Si O O O Si O O O Si Si O O O Si O Si O O Si O Si O O Si O O O O O Si O O O O O O Si O Si Si O O O Si O O Si O O Hf O O O O O Hf O Hf Hf O O O Hf Hf O Hf Hf O O Hf Hf O O O O O O O O O Hf O O Hf Hf O O O O O O O Hf O O O Hf Hf Hf O Hf Hf O O O Hf O O O Hf O O O Hf O Hf O Hf O O O O O Mg Mg O O B Mg O O Mg Mg O Mg B", "tags": "11101010110011101010101001111111010100000111000000000001100111001111000111221212221211212222211111112212122121221211212111211122221221122111212211111111111111111", "positions_angstrom": [[2.942, 5.489, 11.469], [7.769, 8.069, 9.903], [9.742, 1.781, 12.068], [5.884, 2.443, 5.542], [0.719, 1.394, 11.513], [0.564, 1.267, 5.457], [7.301, 2.384, 12.523], [8.22, 1.629, 8.342], [8.99, 5.955, 9.215], [4.339, 5.096, 10.533], [4.979, 0.571, 7.307], [3.121, 4.092, 7.725], [6.832, 8.23, 12.509], [0.449, 9.032, 9.804], [1.27, 7.612, 11.874], [8.508, 2.124, 5.302], [9.37, 8.813, 11.901], [9.2, 8.319, 5.919], [1.596, 8.221, 9.006], [8.0, 7.351, 5.313], [5.516, 0.905, 9.921], [5.835, 0.018, 8.56], [8.054, 7.952, 11.526], [1.862, 1.843, 8.819], [3.276, 1.653, 5.673], [4.378, 7.93, 9.015], [8.267, 1.785, 9.931], [3.451, 4.918, 9.079], [0.288, 5.219, 11.164], [1.577, 6.213, 11.034], [8.492, 4.021, 11.033], [1.522, 6.68, 9.482], [7.012, 6.582, 7.59], [9.271, 5.406, 10.695], [3.934, 6.487, 6.212], [3.063, 8.792, 9.434], [9.583, 1.3, 7.539], [5.411, 6.386, 5.517], [4.66, 1.943, 6.492], [0.157, 7.94, 5.27], [6.974, 6.236, 5.989], [1.005, 10.348, 11.952], [3.141, 1.805, 9.771], [8.462, 2.416, 11.371], [1.915, 0.639, 7.728], [9.534, 1.0, 5.935], [1.792, 3.168, 7.857], [2.84, 7.321, 5.352], [8.152, 7.243, 8.55], [7.395, 0.229, 8.154], [2.162, 9.77, 5.466], [4.149, 7.168, 7.653], [7.429, 4.682, 5.67], [3.195, 5.057, 6.437], [1.643, 8.293, 5.85], [4.265, 1.983, 12.17], [4.734, 6.871, 10.172], [9.048, 9.944, 5.668], [7.467, 2.858, 7.584], [8.426, 6.34, 11.763], [5.044, 3.555, 10.298], [3.031, 2.304, 13.22], [4.41, 3.12, 7.581], [1.981, 0.748, 6.082], [4.531, 2.061, 10.557], [0.654, 1.658, 9.9], [5.579, 8.972, 8.82], [1.724, 2.371, 12.246], [7.337, 3.072, 5.976], [9.196, 7.953, 7.522], [1.437, 8.235, 7.446], [0.416, 8.939, 11.432], [9.262, 8.721, 17.092], [5.618, 2.95, 17.124], [2.177, 0.392, 22.302], [0.424, 6.791, 22.726], [9.53, 6.039, 17.373], [2.18, 9.639, 20.718], [7.178, 0.39, 18.157], [5.678, 9.646, 20.714], [9.176, 0.394, 22.3], [5.677, 7.12, 20.915], [9.203, 10.06, 18.558], [5.677, 0.396, 22.299], [3.916, 8.383, 18.994], [4.742, 0.014, 16.489], [5.677, 1.87, 20.909], [9.244, 5.081, 15.42], [7.428, 8.233, 21.198], [7.428, 4.351, 22.671], [5.677, 5.646, 22.303], [0.429, 2.979, 21.2], [3.928, 4.35, 22.675], [0.375, 3.529, 18.85], [7.752, 7.366, 17.393], [3.09, 10.112, 15.538], [5.447, 5.342, 11.789], [3.951, 0.434, 18.852], [2.492, 3.424, 17.026], [1.696, 5.996, 17.479], [0.427, 4.349, 22.672], [9.178, 7.114, 20.906], [0.453, 8.548, 19.1], [7.43, 6.793, 22.725], [7.447, 8.53, 19.07], [7.428, 2.983, 21.198], [2.177, 7.112, 20.912], [9.336, 1.186, 17.094], [3.926, 8.231, 21.202], [8.937, 4.551, 18.625], [7.428, 9.601, 22.673], [0.426, 9.598, 22.669], [7.472, 3.137, 19.078], [2.177, 1.862, 20.911], [0.482, 0.641, 18.871], [7.379, 1.858, 14.897], [3.925, 6.792, 22.73], [7.407, 1.994, 16.915], [9.178, 1.865, 20.911], [4.951, 7.087, 13.984], [3.946, 3.201, 19.152], [0.6, 2.145, 17.27], [3.927, 2.982, 21.2], [5.655, 4.312, 18.612], [4.189, 5.614, 18.295], [2.158, 9.946, 18.66], [2.177, 5.642, 22.304], [5.677, 4.398, 20.716], [3.927, 1.542, 22.726], [3.929, 9.6, 22.675], [1.97, 4.765, 15.427], [7.426, 1.543, 22.724], [9.175, 9.642, 20.715], [3.291, 6.385, 15.5], [5.488, 9.655, 18.361], [9.178, 4.392, 20.714], [0.427, 1.54, 22.73], [0.419, 5.843, 14.746], [2.437, 4.602, 18.641], [8.034, 4.026, 14.011], [9.177, 5.645, 22.298], [7.206, 5.714, 18.529], [0.428, 8.228, 21.197], [2.18, 4.391, 20.719], [7.876, 6.627, 15.397], [8.433, 3.757, 16.84], [2.968, 3.682, 14.075], [0.259, 3.521, 15.784], [3.931, 1.898, 17.49], [3.424, 7.191, 17.393], [2.172, 8.775, 16.956], [2.937, 1.046, 14.218], [3.764, 7.307, 14.6], [7.074, 4.691, 12.381], [3.147, 8.505, 14.38], [2.121, 0.865, 16.927], [5.178, 7.209, 12.106], [6.531, 7.85, 14.696], [6.035, 8.205, 16.762], [0.463, 7.558, 17.358], [7.603, 2.701, 13.9]]}, "structure_after_r2SCAN": {"cell_angstrom": [10.5, 10.5, 28.0], "elements": "O O O O Si O O Si O Si O Si O O O O O Si Si O O Si Si Si O Si O O O Si O O O Si Si O O O Si O Si O O Si O Si O O Si O O O O O Si O O O O O O Si O Si Si O O O Si O O Si O O Hf O O O O O Hf O Hf Hf O O O Hf Hf O Hf Hf O O Hf Hf O O O O O O O O O Hf O O Hf Hf O O O O O O O Hf O O O Hf Hf Hf O Hf Hf O O O Hf O O O Hf O O O Hf O Hf O Hf O O O O O Mg Mg O O B Mg O O Mg Mg O Mg B", "tags": "11101010110011101010101001111111010100000111000000000001100111001111000111221212221211212222211111112212122121221211212111211122221221122111212211111111111111111", "positions_angstrom": [[2.892, 5.452, 11.516], [7.742, 8.089, 9.893], [9.796, 1.926, 12.054], [5.884, 2.443, 5.542], [0.731, 1.401, 11.529], [0.564, 1.267, 5.457], [7.301, 2.165, 12.483], [8.22, 1.629, 8.342], [8.952, 5.969, 9.267], [4.283, 5.115, 10.528], [4.979, 0.571, 7.307], [3.121, 4.092, 7.725], [6.805, 8.258, 12.515], [0.36, 9.007, 9.788], [1.209, 7.627, 11.896], [8.508, 2.124, 5.302], [9.31, 8.865, 11.911], [9.2, 8.319, 5.919], [1.553, 8.246, 9.008], [8.0, 7.351, 5.313], [5.599, 0.947, 9.878], [5.835, 0.018, 8.56], [8.018, 7.983, 11.51], [1.862, 1.843, 8.819], [3.276, 1.653, 5.673], [4.286, 7.999, 9.006], [8.332, 1.854, 9.912], [3.466, 4.948, 9.058], [0.225, 5.243, 11.184], [1.537, 6.215, 11.064], [8.37, 4.074, 11.151], [1.533, 6.71, 9.52], [7.012, 6.582, 7.59], [9.18, 5.416, 10.76], [3.934, 6.487, 6.212], [2.988, 8.916, 9.359], [9.583, 1.3, 7.539], [5.411, 6.386, 5.517], [4.66, 1.943, 6.492], [0.157, 7.94, 5.27], [6.974, 6.236, 5.989], [0.944, 10.339, 11.933], [3.154, 1.678, 9.73], [8.449, 2.462, 11.372], [1.915, 0.639, 7.728], [9.534, 1.0, 5.935], [1.792, 3.168, 7.857], [2.84, 7.321, 5.352], [8.152, 7.243, 8.55], [7.395, 0.229, 8.154], [2.162, 9.77, 5.466], [4.149, 7.168, 7.653], [7.429, 4.682, 5.67], [3.195, 5.057, 6.437], [1.643, 8.293, 5.85], [4.36, 1.584, 12.087], [4.472, 7.022, 10.251], [9.048, 9.944, 5.668], [7.467, 2.858, 7.584], [8.415, 6.403, 11.832], [4.824, 3.511, 10.465], [3.197, 1.875, 13.178], [4.41, 3.12, 7.581], [1.981, 0.748, 6.082], [4.518, 1.963, 10.537], [0.684, 1.717, 9.927], [5.541, 8.985, 8.826], [1.842, 2.195, 12.341], [7.337, 3.072, 5.976], [9.196, 7.953, 7.522], [1.437, 8.235, 7.446], [0.348, 8.944, 11.414], [9.68, 8.336, 16.88], [6.017, 2.564, 16.92], [2.593, -0.027, 22.066], [0.841, 6.371, 22.49], [9.939, 5.647, 17.157], [2.597, 9.22, 20.482], [7.589, 0.002, 17.988], [6.094, 9.227, 20.478], [9.592, -0.026, 22.064], [6.094, 6.7, 20.679], [9.606, 9.671, 18.33], [6.093, -0.023, 22.062], [4.309, 7.974, 18.748], [5.177, -0.355, 16.26], [6.093, 1.45, 20.672], [9.601, 4.724, 15.2], [7.845, 7.814, 20.962], [7.844, 3.931, 22.435], [6.093, 5.226, 22.067], [0.845, 2.559, 20.964], [4.345, 3.93, 22.438], [0.784, 3.096, 18.617], [8.164, 6.972, 17.179], [3.618, 9.588, 15.285], [5.569, 5.46, 11.519], [4.361, 0.021, 18.628], [2.87, 2.966, 16.839], [2.114, 5.552, 17.216], [0.844, 3.929, 22.435], [9.594, 6.695, 20.669], [0.927, 8.107, 18.838], [7.847, 6.374, 22.489], [7.868, 8.134, 18.846], [7.844, 2.563, 20.961], [2.594, 6.692, 20.676], [9.736, 0.781, 16.879], [4.342, 7.812, 20.966], [9.361, 4.147, 18.398], [7.844, 9.181, 22.437], [0.842, 9.179, 22.432], [7.89, 2.735, 18.842], [2.594, 1.442, 20.674], [0.914, 0.22, 18.628], [7.674, 1.53, 14.759], [4.342, 6.372, 22.494], [7.808, 1.62, 16.749], [9.595, 1.445, 20.674], [5.758, 6.206, 13.99], [4.354, 2.788, 18.922], [1.042, 1.691, 17.025], [4.343, 2.563, 20.964], [6.061, 3.928, 18.396], [4.574, 5.199, 18.108], [2.583, 9.501, 18.403], [2.593, 5.223, 22.067], [6.093, 3.978, 20.48], [4.343, 1.122, 22.49], [4.345, 9.18, 22.439], [2.316, 4.383, 15.278], [7.843, 1.124, 22.487], [9.591, 9.223, 20.479], [3.802, 5.924, 15.304], [5.914, 9.256, 18.17], [9.595, 3.972, 20.478], [0.844, 1.12, 22.493], [0.807, 5.468, 14.548], [2.842, 4.162, 18.429], [8.201, 3.757, 13.96], [9.593, 5.225, 22.061], [7.62, 5.313, 18.294], [0.845, 7.808, 20.961], [2.596, 3.971, 20.483], [8.326, 6.354, 15.186], [8.848, 3.37, 16.619], [3.371, 3.19, 14.08], [0.648, 3.136, 15.589], [4.341, 1.478, 17.244], [3.84, 6.748, 17.185], [2.644, 8.312, 16.62], [3.125, 0.507, 14.036], [4.569, 6.63, 14.477], [6.907, 4.884, 12.792], [4.232, 7.956, 14.115], [2.556, 0.371, 16.67], [5.116, 7.264, 12.153], [6.924, 7.653, 14.547], [6.424, 7.819, 16.584], [0.873, 7.138, 17.076], [7.744, 2.445, 13.796]]}, "run_times": ["melt and quench of 2 cells with the learned potential PET-MAD, 64 runs (161 atoms): 2,740 to 5,607 s each on 4 vCPUs (AMD EPYC, Intel Xeon).", "r²SCAN relaxation, 128 runs (161 atoms): 110 to 922 s each on 16 vCPUs (AMD EPYC, Intel Xeon).", "HSE06 single point, 4 runs (161 atoms): 529 to 701 s each on 16 vCPUs (AMD EPYC, Intel Xeon)."]}